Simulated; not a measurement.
{"formula": "Ba3GeO5", "space_group": "R3m", "property": "phonon spectrum", "method": {"name": "harmonic phonons by finite displacements in r²SCAN", "program": "Our DFT code for the forces and phonopy 4.13 for the interpolation, with our own scripts for the force constants and sums", "known_error": "In our tests of r²SCAN, 11 of 136 crystals with a measured structure had an imaginary mode, and in 7 crystals whose lowest mode was at 20i to 73i cm⁻¹, VASP's lay within 9 cm⁻¹ of it."}, "notes": ["The force constants are from frozen waves at 4 distinct wavevectors, on a superlattice that is at least 15 Å across.", "The LO–TO splitting is from Born charges and ε∞ found by perturbation theory in our DFT code with r²SCAN.", "The optical frequencies at Γ are without the shift of the longitudinal modes.", "The zone's boundary is listed only where a wave doubles the cell.", "The dispersion's lines are in the reciprocal axes of the conventional cell, and run from Γ up to the wave that doubles the primitive cell. A point with * is interpolated, which is least sure for the lowest branches, and can make a real mode imaginary. At ζ = 0 the longitudinal modes have their shift for that direction.", "A negative frequency is an imaginary one.", "Wavevectors q are in the reciprocal axes of the conventional cell.", "The remaining notes are on the crystal's structure and ground state.", "The gap in r²SCAN is typically 20 to 30% too narrow, by our tests."], "caution": "Some of these results are doubtful; see the notes after them.", "values": {"has_imaginary_modes": true, "most_imaginary_frequency_cm-1": -36, "most_imaginary_at": "q = (0, 0, 3/2)", "highest_frequency_cm-1": 748, "optical_frequencies_at_gamma_cm-1": [-20, -18, -18, 20, 50, 50, 60, 67, 67, 76, 76, 85, 85, 99, 99, 100, 107, 107, 109, 110, 110, 120, 125, 135, 142, 143, 145, 145, 149, 149, 152, 152, 158, 158, 160, 161, 164, 164, 166, 171, 171, 173, 216, 222, 222, 267, 267, 276, 276, 304, 304, 308, 313, 313, 335, 348, 348, 348, 355, 355, 380, 380, 382, 382, 387, 395, 668, 681, 681, 686, 690, 690, 698, 698, 714, 728, 738, 747], "highest_longitudinal_frequency_at_gamma_cm-1": 748, "frequencies_at_zone_boundary_cm-1": {"q = (0, 0, 3/2)": [-36, 22, 22, 32, 32, 34, 34, 46, 52, 63, 63, 73, 75, 79, 79, 84, 84, 96, 96, 99, 110, 110, 110, 110, 123, 135, 142, 144, 144, 148, 152, 152, 154, 155, 155, 157, 157, 157, 160, 160, 161, 169, 169, 170, 173, 230, 230, 256, 256, 282, 285, 285, 298, 298, 302, 323, 323, 335, 335, 342, 368, 368, 371, 371, 380, 385, 385, 399, 407, 682, 682, 682, 688, 688, 700, 700, 701, 726, 731, 739, 748], "q = (1/2, 0, 1/2)": [22, 37, 45, 46, 52, 56, 61, 66, 68, 76, 77, 82, 83, 87, 91, 92, 96, 99, 100, 108, 108, 110, 111, 117, 123, 126, 128, 137, 138, 141, 144, 148, 150, 151, 153, 155, 158, 161, 165, 173, 175, 177, 182, 186, 216, 217, 227, 248, 260, 266, 271, 288, 298, 303, 310, 312, 316, 318, 331, 350, 350, 357, 372, 376, 384, 387, 395, 398, 418, 667, 676, 681, 691, 694, 699, 703, 710, 729, 739, 742, 748], "q = (0, 1/2, 1)": [35, 45, 47, 47, 48, 50, 57, 64, 68, 71, 77, 80, 84, 88, 91, 93, 94, 99, 103, 105, 108, 111, 113, 116, 126, 130, 132, 136, 138, 139, 143, 144, 149, 151, 151, 153, 158, 162, 162, 164, 175, 177, 182, 184, 196, 221, 243, 258, 265, 268, 279, 284, 291, 300, 302, 310, 318, 327, 335, 350, 359, 360, 364, 366, 373, 396, 397, 405, 410, 671, 676, 682, 688, 693, 698, 701, 719, 729, 734, 739, 748]}, "dispersion_cm-1": {"(ζ, 0, 0)": {"ζ = 0": [-20, -18, -18, 0, 0, 0, 20, 50, 50, 60, 67, 67, 76, 76, 85, 85, 99, 99, 100, 107, 107, 109, 110, 113, 120, 125, 135, 142, 143, 145, 148, 149, 152, 152, 158, 158, 160, 161, 161, 164, 166, 171, 171, 173, 186, 216, 222, 237, 267, 269, 276, 293, 304, 308, 308, 313, 317, 335, 348, 348, 355, 355, 379, 380, 382, 382, 387, 395, 420, 668, 681, 686, 687, 690, 690, 698, 714, 728, 738, 745, 747], "ζ = 3/4*": [23, 27, 34, 35, 44, 52, 55, 60, 62, 64, 67, 71, 78, 80, 83, 92, 92, 96, 99, 103, 108, 109, 110, 116, 121, 125, 137, 139, 141, 146, 149, 151, 152, 152, 153, 157, 158, 159, 161, 169, 169, 173, 176, 176, 188, 226, 234, 256, 260, 261, 281, 290, 296, 296, 307, 317, 323, 331, 339, 345, 355, 355, 366, 377, 378, 389, 392, 402, 414, 673, 679, 682, 689, 690, 697, 700, 714, 728, 734, 739, 748], "ζ = 1*": [-34, 21, 21, 28, 28, 35, 35, 40, 52, 56, 64, 64, 73, 73, 90, 90, 92, 95, 95, 100, 109, 109, 110, 110, 123, 135, 142, 145, 145, 146, 151, 152, 152, 154, 154, 157, 157, 161, 161, 161, 162, 169, 169, 170, 173, 228, 228, 260, 260, 281, 282, 282, 298, 298, 304, 321, 321, 338, 338, 340, 364, 364, 374, 374, 381, 384, 384, 398, 407, 682, 682, 683, 689, 689, 700, 700, 700, 726, 731, 739, 748], "ζ = 3/2": [35, 45, 47, 47, 48, 50, 57, 64, 68, 71, 77, 80, 84, 88, 91, 93, 94, 99, 103, 105, 108, 111, 113, 116, 126, 130, 132, 136, 138, 139, 143, 144, 149, 151, 151, 153, 158, 162, 162, 164, 175, 177, 182, 184, 196, 221, 243, 258, 265, 268, 279, 284, 291, 300, 302, 310, 318, 327, 335, 350, 359, 360, 364, 366, 373, 396, 397, 405, 410, 671, 676, 682, 688, 693, 698, 701, 719, 729, 734, 739, 748]}, "(ζ, ζ, 0)": {"ζ = 0": [-20, -18, -18, 0, 0, 0, 20, 50, 50, 60, 67, 67, 76, 76, 85, 85, 99, 99, 100, 107, 107, 109, 110, 113, 120, 125, 135, 142, 143, 145, 148, 149, 152, 152, 158, 158, 160, 161, 161, 164, 166, 171, 171, 173, 186, 216, 222, 237, 267, 269, 276, 293, 304, 308, 308, 313, 317, 335, 348, 348, 355, 355, 379, 380, 382, 382, 387, 395, 420, 668, 681, 686, 687, 690, 690, 698, 714, 728, 738, 745, 747], "ζ = 1/3*": [38, 46, 50, 55, 58, 62, 65, 66, 68, 72, 78, 81, 86, 87, 91, 93, 94, 99, 103, 107, 108, 112, 115, 118, 122, 128, 130, 132, 135, 139, 140, 146, 149, 149, 153, 157, 159, 162, 166, 167, 174, 178, 184, 194, 197, 222, 234, 252, 265, 268, 283, 283, 293, 297, 304, 312, 320, 322, 327, 348, 356, 356, 362, 373, 377, 391, 396, 407, 414, 668, 674, 684, 691, 694, 700, 702, 713, 729, 735, 739, 748], "ζ = 1/2": [35, 45, 47, 47, 48, 50, 57, 64, 68, 71, 77, 80, 84, 88, 91, 93, 94, 99, 103, 105, 108, 111, 113, 116, 126, 130, 132, 136, 138, 139, 143, 144, 149, 151, 151, 153, 158, 162, 162, 164, 175, 177, 182, 184, 196, 221, 243, 258, 265, 268, 279, 284, 291, 300, 302, 310, 318, 327, 335, 350, 359, 360, 364, 366, 373, 396, 397, 405, 410, 671, 676, 682, 688, 693, 698, 701, 719, 729, 734, 739, 748]}, "(0, 0, ζ)": {"ζ = 0": [-20, -18, -18, 0, 0, 0, 20, 50, 50, 60, 67, 67, 76, 76, 85, 85, 99, 99, 101, 107, 107, 109, 110, 110, 125, 134, 137, 142, 145, 145, 149, 149, 152, 152, 153, 158, 158, 161, 164, 164, 164, 171, 171, 171, 173, 222, 222, 267, 267, 276, 276, 279, 304, 304, 310, 313, 313, 336, 348, 348, 355, 355, 380, 380, 382, 382, 387, 393, 408, 681, 681, 686, 690, 690, 696, 698, 698, 726, 731, 740, 748], "ζ = 3/4*": [-31, 17, 17, 21, 21, 36, 40, 40, 40, 57, 66, 66, 72, 72, 92, 92, 95, 95, 97, 102, 108, 108, 110, 110, 123, 134, 142, 144, 146, 146, 150, 150, 151, 154, 154, 157, 157, 161, 161, 161, 164, 169, 169, 170, 173, 226, 226, 263, 263, 280, 280, 280, 300, 300, 306, 319, 319, 339, 341, 341, 361, 361, 376, 376, 383, 384, 384, 396, 407, 682, 682, 684, 689, 689, 699, 699, 699, 726, 731, 739, 748], "ζ = 3/2": [-36, 22, 22, 32, 32, 34, 34, 46, 52, 63, 63, 73, 75, 79, 79, 84, 84, 96, 96, 99, 110, 110, 110, 110, 123, 135, 142, 144, 144, 148, 152, 152, 154, 155, 155, 157, 157, 157, 160, 160, 161, 169, 169, 170, 173, 230, 230, 256, 256, 282, 285, 285, 298, 298, 302, 323, 323, 335, 335, 342, 368, 368, 371, 371, 380, 385, 385, 399, 407, 682, 682, 682, 688, 688, 700, 700, 701, 726, 731, 739, 748]}}, "density_of_states": {"bin_width_cm-1": 40, "percent_of_modes": [3, 12, 15, 16, 9, 3, 5, 7, 7, 7, 2, 0, 0, 0, 0, 0, 2, 8, 5], "percent_imaginary": 0.2}, "mean_frequency_cm-1": null, "zero_point_energy_meV_per_atom": null, "vibrational_entropy_J_per_K_mol_atoms": null, "isochoric_heat_capacity_J_per_K_mol_atoms": null}, "structure": {"cell": {"a": 7.975, "c": 28.396}, "sites": [["Ba", "9b", 0.1567, 0.8433, 0], ["Ba", "9b", 0.1659, 0.8341, 0.7772], ["Ba", "9b", 0.1767, 0.8233, 0.5548], ["Ge", "3a", 0, 0, 0.2215], ["Ge", "3a", 0, 0, 0.4404], ["Ge", "3a", 0, 0, 0.6611], ["O", "3a", 0, 0, 0.0562], ["O", "3a", 0, 0, 0.1595], ["O", "3a", 0, 0, 0.3779], ["O", "3a", 0, 0, 0.5987], ["O", "3a", 0, 0, 0.8291], ["O", "3a", 0, 0, 0.9431], ["O", "9b", 0.1204, 0.8796, 0.6822], ["O", "9b", 0.1209, 0.8791, 0.4611], ["O", "9b", 0.2121, 0.7879, 0.9079]], "relaxed_in": "r²SCAN", "starting_structure": "a calculated one from the Alexandria database"}, "ground_state": {"method": "r²SCAN", "program": "our DFT code", "energy_above_hull_meV_per_atom": 51, "magnetic_order": "none"}, "notes_on_the_results": {"notes": ["There are imaginary modes at 2 of the 4 wavevectors that were calculated. The lowest calculated mode is 36i cm⁻¹ at q = (0, 0, 3/2). It has 75% of its kinetic energy on Ba and 25% on O, and moves the atoms mostly perpendicular to c. O moves furthest. So the crystal would distort at 0 K, unless zero-point motion prevents it. Heat can make such a structure stable, which harmonic phonons can't show.", "The sums over the modes don't count as values, since they need every mode to be real. With every imaginary mode, which is 0.2% of all, taken as a real one of the same size, the sums over the zone give a mean frequency of 263 cm⁻¹, a zero-point energy of 49.0 meV per atom, and at 298 K an entropy of 29.5 and a heat capacity of 21.0 J/(K·mol of atoms). The lowest gap in the spectrum runs from 420 to 667 cm⁻¹.", "The remaining notes are on the crystal's structure and ground state.", "The crystal lies 51 meV per atom above another structure of this formula, one from the Materials Project in space group P4/ncc."]}, "run_times": {"this_property": ["Our DFT code, r²SCAN single point (27 atoms, 32 k-points): 26 s on 4 vCPUs (AMD EPYC).", "Our DFT code, r²SCAN single point, 159 runs: from 13 s (27 atoms, 32 k-points) to 32 s (54 atoms, 16 k-points) on 16 vCPUs (AMD EPYC), summing to 59 min.", "Our DFT code, r²SCAN DFPT permittivity and Born charges with their ground state (27 atoms, 25 k-points, further k-points of its own for the field's response): 27 s on 16 vCPUs (AMD EPYC).", "phonopy, phonon spectrum and thermal properties from given force constants (27 atoms): 6 s on 4 vCPUs (AMD EPYC).", "phonopy, phonon density of states from given force constants (27 atoms): 3 s on 4 vCPUs (AMD EPYC).", "phonopy, phonon dispersion from given force constants (27 atoms): 1 s on 4 vCPUs (AMD EPYC).", "Together these used 16 vCPU-hours."]}}